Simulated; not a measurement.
{"formula": "CuInHfS4", "space_group": "Imma", "property": "point defect", "of": {"defect": "Nb on Hf's site"}, "method": {"name": "r²SCAN supercell at one k-point, searched from several starting structures in PBEsol, corrected for its size, and set against HSE06's band edges", "program": "VASP 6.6.1, with our DFT code for the band edges and the permittivity, and pydefect 0.10.1 for the correction"}, "notes": ["Charges from +1 to −3 were calculated, in a supercell of 56 atoms whose images lie 10.4 Å apart. There, at one mean-value k-point, away from Γ, VASP relaxed 20 defect structures with PBEsol, and then, with r²SCAN, the best at each charge that the defect held. A relaxation stops, often at its first step in the second functional, once it is predicted to gain under 4 meV more in the first or 8 meV in the second, and that gain is counted. One that runs out of steps may have up to 50 meV left. The size correction (after Kumagai and Oba) uses a static permittivity of 16 to 31 by axis, from our DFT code's perturbation theory with r²SCAN. That functional gives this crystal a direct gap of only 0.54 eV, so the permittivity is a rough one, from a coarse k-mesh that avoids the points of high symmetry.", "Where Nb has a partly filled d or f shell, its levels are less sure, since r²SCAN misplaces such a shell.", "The remaining notes are on the crystal's structure and ground state.", "r²SCAN puts Cu's and Ag's filled d levels too high, so such a compound's gap is typically 0.6 to 1.1 eV too narrow, and can close."], "caution": "Some of these results are doubtful; see the notes after them.", "values": {"host_band_gap_eV": 1.3, "stable_charges": [1, 0, -1], "transition_levels": [{"charges": "+1/0", "above_valence_band_eV": 0.88, "below_conduction_band_eV": 0.41}, {"charges": "0/-1", "above_valence_band_eV": 1.25, "below_conduction_band_eV": 0.04}], "formation_energy_with_fermi_level_at_valence_band_top_eV": {"+1": -0.23, "0": 0.65, "-1": 1.91, "-2": 3.58}, "formation_energy_with_fermi_level_in_mid_gap_eV": 0.42, "growth_for_these_energies": {"favours_the_defect": "most", "chemical_potentials_from_elements_at_0_K_eV": {"Nb": -3.13, "Hf": -4.83}, "in_equilibrium_with": ["the phases into which the crystal would decompose, in its place", "solid HfS₂ from the Materials Project", "solid CuInS₂ from the Materials Project", "solid CuIn₅S₈ from the Materials Project", "solid CuNb₂S₄ from our own calculations", "solid CuNbS₃ (structure by analogy)"]}, "unpaired_electrons": {"+1": 0, "0": 1, "-1": 2}, "capture_of_a_carrier": {"charge_before": 0, "captures": "hole", "zero_phonon_line_eV": 0.88, "relaxation_energy_eV": 0.2, "mean_phonon_energy_meV": 32, "huang_rhys_factor": 6.2, "classical_barrier_to_nonradiative_capture_eV": 0.58, "emission_peak_if_radiative_eV": 0.68, "emission_width_at_300_K_eV": 0.25}}, "structure": {"cell": {"a": 7.321, "b": 7.398, "c": 10.643}, "sites": [["Cu", "4e", 0, 0.25, 0.6203], ["In", "4a", 0, 0, 0], ["Hf", "4c", 0.25, 0.25, 0.25], ["S", "8h", 0, 0.0093, 0.2546], ["S", "8i", 0.2469, 0.25, 0.0085]], "relaxed_in": "r²SCAN", "starting_structure": "a calculated one from the Alexandria database"}, "ground_state": {"method": "r²SCAN", "program": "our DFT code", "energy_above_hull_meV_per_atom": 26, "magnetic_order": "none"}, "notes_on_the_results": {"notes": ["Aligned by the mean electrostatic potential, HSE06's valence-band top lies 0.60 eV below r²SCAN's, and its conduction-band bottom 0.14 eV above r²SCAN's, whose gap is 0.56 eV with the supercell's settings. These values leave out spin–orbit coupling, which hardly changes the ground state's gap. Unless it is said below, a deep level stays put while those edges move, so its depth changes by that edge's shift.", "At a charge of +1, it has 6 S at 2.51 Å, where Hf had 6 S at 2.56 Å. At a charge of 0, with one unpaired electron and 81% of the atoms' spin on one Nb, it has 6 S at 2.54 Å, where Hf had 6 S at 2.56 Å. At a charge of −1, with two unpaired electrons and 78% of the atoms' spin on one Nb, it has 6 S at 2.55 to 2.58 Å, where Hf had 6 S at 2.56 Å.", "These energies put the crystal 26 meV per atom above its competing phases of other formulas, which is within the functional's error, so it is taken as level with them, which narrows the chemical potentials' range or fixes them.", "At a charge of 0 the defect can capture a hole from the valence-band top, which frees 0.88 eV. The atoms then move, by 1.5 amu^½ Å in mass-weighted distance, and give 0.20 eV to phonons, so the emission peaks at 0.68 eV. Of that relaxation, 0.11 eV is the correction for the cell's size, mostly for the ions' polarisation beyond it. The motion and its forces are only those within the cell. By the forces that set off that motion, the phonons' mean energy is 32 meV, and so the Huang–Rhys factor is 6.2. That makes the band 0.19 eV wide at half its height in the cold, and 0.25 eV at 300 K. The two states' parabolas cross 0.58 eV up, which is the classical barrier to capture without light. Any error in HSE06's gap passes into these energies. Stiff modes rule the phonons' mean energy, so the Huang–Rhys factor is a lower bound. This isn't the light of a transition within Nb's own d or f shells, which wasn't calculated. In our tests in GaN, this method's emission peaks were 0.15 to 0.9 eV too low.", "With the Fermi level at the valence-band top, the formation energy is 5.73 eV at a charge of −3. By these runs that charge is never stable, and in a larger cell the defect may not keep it.", "With the Fermi level less than 0.23 eV above the valence-band top its energy is below zero, so it would form until it had pushed the Fermi level back.", "At a charge of −2, where it isn't stable, the last carriers may be the band's own, which only so small a cell holds near the defect. The level (0/−1) lies inside r²SCAN's own conduction band, and would leave the gap if it moved with that edge to HSE06's. The level (0/−1) lies so near the conduction-band bottom that the charge −1 may not be stable. Each charge's spin was chosen at a k-point that splits degenerate levels, and in PBEsol unless another came close there, so a higher one may be the true one. Only the nearest neighbours are listed, so longer bonds may be left out."], "on_the_method": {"known_error": "Twenty donors' levels were 0.15 eV from measured ones on average, but the seven deeper than 0.1 eV were 0.4 off and the worst 1.4; formation energies were 0.5 eV off for Schottky and Frenkel pairs, nearly all in halides, and a like calculation of neutral oxygen vacancies was 0.8 eV off."}}, "run_times": {"this_property": ["Our DFT code, r²SCAN single point (14 atoms, 45 k-points): 16 s on 4 vCPUs (Intel Xeon).", "Our DFT code, HSE06 single point (14 atoms, 4×4×4 k-mesh): 1.7 min on 16 vCPUs (Intel Xeon).", "Our DFT code, r²SCAN single point with band energies (14 atoms, 4×4×4 k-mesh, bands at 4 k-points): 14 s on 4 vCPUs (Intel Xeon).", "Our DFT code, r²SCAN DFPT permittivity and Born charges with their ground state (14 atoms, 3×3×3 k-mesh): 4.8 min on 16 vCPUs (Intel Xeon).", "Our DFT code, r²SCAN DFPT Γ-point phonons with their ground state (14 atoms, 3×3×3 k-mesh): 13 min on 16 vCPUs (Intel Xeon).", "pydefect, finite-size charge corrections, 26 runs: 1 to 3 s each on 4 vCPUs, summing to 57 s.", "Its runs, timed or not, include those on the perfect crystal, and any on an element, but not those behind its hull of competing phases."]}}